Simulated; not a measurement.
{"formula": "Lu2CH2", "space_group": "P-3m1", "property": "plasma frequency and Fermi velocity", "method": {"name": "r²SCAN", "program": "The DFT code and BoltzTraP2 26.3.1", "known_error": "In our tests on 28 metals, its plasma frequencies missed the measured ones by 13% in the median and were mostly too high, most of all in the magnets Fe and FeSn, at 1.7 and 2.6 times the measured."}, "notes": ["BoltzTraP2 interpolated the bands from 348 irreducible k-points. The sums over the Fermi surface are at 300 K, without spin–orbit coupling. The plasma frequency is Drude's, unscreened. All electrons are taken to have one mean free path λ, which isn't calculated. Correlations that make electrons heavier are left out."], "structure": {"cell": {"a": 3.535, "c": 5.762}, "sites": [["Lu", "2d", "1/3", "2/3", 0.2253], ["C", "1a", 0, 0, 0], ["H", "2d", "1/3", "2/3", 0.6098]], "relaxed_in": "r²SCAN", "starting_structure": "a calculated one, made by putting other elements into a structure from the Materials Project or the Crystallography Open Database and relaxing it with the learned potential PET-OMat"}, "values": {"plasma_frequency_eV": 1.9, "rms_fermi_velocity_1e5_m_per_s": 4.63, "resistivity_times_mean_free_path_1e-16_ohm_m2": 69.0, "lowest_plasma_frequency_eV": 1.77, "highest_plasma_frequency_eV": 2.14, "resistivity_times_mean_free_path_along_best_axis_1e-16_ohm_m2": 54.3, "resistivity_times_mean_free_path_along_worst_axis_1e-16_ohm_m2": 79.7}, "ground_state": {"method": "r²SCAN", "program": "dft", "energy_above_hull_meV_per_atom": 0, "magnetic_order": "none"}, "notes_on_the_results": {"notes": ["The plasma frequency is 1.77 eV in the ab plane and 2.14 along c, with a root mean square of 1.90. On their own k-mesh, these sums have 0.080 states per eV and atom at the Fermi level.", "The resistivity times λ is 79.7 × 10⁻¹⁶ Ω m² in the ab plane and 54.3 along c, with a harmonic mean of 69.0."]}, "run_times": {"this_property": ["r²SCAN single point with band energies, 3 runs (5 atoms, 847 k-points): from 5 s (bands at 147 k-points) to 7 s (bands at 320 k-points) on 4 vCPUs (AMD EPYC), summing to 18 s.", "BoltzTraP2, band interpolation and Boltzmann transport, 2 runs (5 atoms, 2 bands): 3 s (147 irreducible k-points) and 5 s (348 irreducible k-points) on 4 vCPUs (AMD EPYC).", "Together these used 1.7 vCPU-minutes."]}}